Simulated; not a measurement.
{"formula": "Bi2Cu2O2TeSe", "space_group": "P4mm", "property": "surface energy and band edges", "of": {"face": "(1 0 2)", "terminations": ["O, with Cu at 0.15 Å and Te at 0.51 Å beneath it as cut", "Cu, with O at 0.15 Å and Se at 0.55 Å beneath it as cut"]}, "method": {"name": "r²SCAN on a slab, with HSE06 for the band edges that are marked so", "program": "dft", "known_error": "In our tests on ten faces, ionisation energies were on average 0.4 eV off in HSE06 and 0.8 in r²SCAN, and up to 1.1 and 1.7 too low (MgO), and seven faces' affinities 0.3 and 0.4 eV off on average, and up to 0.9 and 1.2; the surface energy is untested."}, "notes": ["The band edges given are the crystal's own.", "The surface stress is rough: in our test on one face of a metal, it went from 0.8 to 1.9 N/m with the mesh and the thickness.", "The cut breaks 4.1 Bi–O (2.32 to 2.36 Å), 4.1 Bi–Te (3.37 Å), 2.1 Cu–Se (2.48 Å) and 2.1 Cu–Te (2.67 Å) bonds per nm², besides 4.1 Bi–Se (3.31 Å) and 4.1 Cu–Cu (2.81 Å) contacts, for the two new faces together.", "The slab's two sides differ, so its energy and stress are their means, and any pair of numbers is in the order of the terminations.", "The slab is bare and stoichiometric. A learned potential (PET-OMat) chose its cut and starting positions, from which r²SCAN relaxed it, with its middle held. A reconstruction may have been missed.", "The remaining notes are on the crystal's structure and ground state.", "r²SCAN puts Cu's and Ag's filled d levels too high, so such a compound's gap is typically 0.6 to 1.1 eV too narrow, and can close.", "With spin–orbit coupling a gap in r²SCAN is usually too narrow, so it needn't be nearer the real one than the gap without."], "caution": "Some of these results are doubtful; see the notes after them.", "structure": {"cell": {"a": 3.973, "c": 9.343}, "sites": [["Bi", "1a", 0, 0, 0], ["Bi", "1b", 0.5, 0.5, 0.2642], ["Cu", "2c", 0.5, 0, 0.6536], ["O", "2c", 0.5, 0, 0.1286], ["Te", "1a", 0, 0, 0.4628], ["Se", "1b", 0.5, 0.5, 0.8128]], "relaxed_in": "r²SCAN", "starting_structure": "a calculated one from the Open Quantum Materials Database", "slab": {"atoms": 48, "thickness_A": 18.2, "surface_cell": {"a": 3.97, "b": 12.27, "gamma": 90.0}}}, "values": {"mean_surface_energy_J_per_m2": 0.39, "ionisation_energy_eV": [4.37, 4.35], "electron_affinity_eV": [4.19, 4.17], "ionisation_energy_hse06_eV": [4.63, 4.67], "electron_affinity_hse06_eV": [4.1, 4.14], "work_function_eV": [3.97, 3.95], "mean_tensile_surface_stress_averaged_over_directions_N_per_m": 0.1, "outer_atoms_move_out_from_slab_middle_A": [{"O": -0.24}, {"Cu": -0.86}]}, "ground_state": {"method": "r²SCAN", "program": "dft", "energy_above_hull_meV_per_atom": 24, "magnetic_order": "none"}, "notes_on_the_results": {"notes": ["The slab has next to no gap, because its faces have states of their own or charge passes between them. Moments or a larger reconstruction could open a gap and lower the energy.", "In the slab's middle the Fermi level lies 0.2 eV above the crystal's gap. In a thick crystal, charge would pass between the face and the inside and bend the bands, so the ionisation energy and the affinity may be too high by about as much.", "HSE06 was run on a mesh that is coarse for a slab with no gap, so its band edges are less sure.", "The values leave out spin–orbit coupling, which takes the crystal's gap from 0.18 to 0.00 eV, and can move both band edges. If it inverts the bands, the real face may have states that cross the gap.", "Another cut of this face gives 0.46 J/m², as the mean of its two sides.", "The remaining notes are on the crystal's structure and ground state.", "Spin–orbit coupling takes the ground state's density of states at the Fermi level from 0.00 to 0.03 per eV per atom."]}, "run_times": {"this_property": ["The learned potential PET-OMat, first guess at the structure, which DFT may not use (8 atoms): 11 s on 4 vCPUs (AMD EPYC).", "The learned potential PET-OMat, screening and relaxations of candidate slabs, 3 runs (at most 128 atoms): from 38 s (1 face) to 7.5 min (13 faces) on 16 vCPUs (AMD EPYC), summing to 9.2 min.", "r²SCAN single point, 23 runs: from 16 s (24 atoms, 24 k-points, cell with vacuum) to 6.8 min (96 atoms, 42 k-points, cell with vacuum) on 16 vCPUs (AMD EPYC), summing to 43 min.", "r²SCAN single point, 10 runs: from 15 s (8 atoms, 216 k-points) to 1.7 min (8 atoms, 1,540 k-points) on 4 vCPUs (AMD EPYC), summing to 8.4 min.", "r²SCAN relaxation in a fixed cell, 14 runs (cell with vacuum): from 31 s (24 atoms, 18 k-points, 8 steps) to 14 min (96 atoms, 20 k-points, 9 steps) on 16 vCPUs, summing to 32 min.", "r²SCAN single point with band energies, 3 runs (bands at 21 k-points, cell with vacuum): from 69 s (40 atoms, 24 k-points) to 3.9 min (40 atoms, 84 k-points) on 16 vCPUs (AMD EPYC), summing to 7.7 min.", "r²SCAN single point with band energies, 2 runs (8 atoms, bands at 1 k-point): 10 s (147 k-points) and 10 s (150 k-points) on 4 vCPUs (AMD EPYC).", "HSE06 single point with band energies (8 atoms, 147 k-points, bands at 5 k-points): 24 s on 16 vCPUs (AMD EPYC).", "HSE06 single point (8 atoms, 147 k-points): 32 s on 16 vCPUs (AMD EPYC).", "HSE06 single point with band energies (8 atoms, 147 k-points, bands at 5 k-points): 1.9 min on 16 vCPUs (Intel Xeon).", "HSE06 single point, 5 runs (cell with vacuum): from 83 s (24 atoms, 10 k-points) to 7.9 min (64 atoms, 6 k-points) on 16 vCPUs (AMD EPYC), summing to 16 min.", "Together these used 30 vCPU-hours.", "These runs were for 5 cuts of its faces together."]}}